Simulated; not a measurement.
{"formula": "Y2ScRuGa3Ge2", "space_group": "Amm2", "property": "Bader charges", "method": {"name": "r²SCAN, with Bader's analysis of the density", "program": "our DFT code", "known_error": "In our tests on over 100 crystals, our DFT code's and VASP's mean charges of an element differed by 0.01 e in the median, and by about 0.3 e at most, in perchlorates, where our DFT code's match a calculation with all the electrons."}, "notes": ["A Bader charge is not an oxidation state: in a salt it's usually smaller, and in an alloy it also counts how the atoms share the space.", "Our own script averages the atoms' charges, and gives any maximum of the density on a bond between two like atoms of a non-metal or metalloid to those atoms.", "Electrons between the atoms, as in an electride, count as an atom's unless the density has a maximum there."], "structure": {"cell": {"a": 4.177, "b": 11.787, "c": 6.924}, "sites": [["Y", "4d", 0, 0.2076, 0], ["Sc", "2a", 0, 0, 0.3853], ["Ru", "2a", 0, 0, 0.7732], ["Ga", "2b", 0.5, 0, 0.0176], ["Ga", "4e", 0.5, 0.1151, 0.6714], ["Ge", "4e", 0.5, 0.1599, 0.2901]], "relaxed_in": "r²SCAN", "starting_structure": "a calculated one from the Open Quantum Materials Database"}, "values": {"mean_charges_e": {"Y": 1.63, "Sc": 1.54, "Ru": -1.33, "Ga": -0.11, "Ge": -1.56}, "mean_basin_volumes_Å3": {"Y": 15.5, "Sc": 11.9, "Ru": 22.4, "Ga": 17.6, "Ge": 26.3}}, "ground_state": {"method": "r²SCAN", "program": "our DFT code", "energy_above_hull_meV_per_atom": 2, "magnetic_order": "none"}, "run_times": {"this_property": ["Our DFT code, r²SCAN single point with Bader charges (9 atoms, 480 k-points): 36 s on 4 vCPUs (AMD EPYC)."]}}